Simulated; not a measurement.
{"formula": "ZrMn2", "space_group": "R-3m", "property": "orbital make-up of the electronic states", "method": {"name": "r²SCAN, with Löwdin's projections of the states", "program": "our DFT code", "known_error": "In our tests on 61 crystals, our DFT code and VASP agreed within 0.05 eV on a centre and 1 point on a share nine times in ten, but another choice of orbitals often changes a share by 10 to 60% of itself, and typically moves a centre by 0.1 eV, or by 0.3 for an early metal's d and 0.7 for a metal's p."}, "notes": ["Our DFT code projects the states on free atoms' orbitals, made orthogonal by Löwdin's method, and our own script averages over energy, so counts and shares are approximate.", "A shell's centre is the mean energy of the middle 80% of its filled states, over all its element's atoms, and its marks are the means around their 10% and 90% points. Its count includes its share of the bonds, so a formally empty shell has one too.", "Energies are from the Fermi level, and states are counted down to −12 eV, or −17 for Zr 4d. A shell may have gaps between its marks, so its centre is a mean and needn't be a level. Weight in a distant band can pull a mark far out, and the centre too.", "Densities of states are of both spins, and are converged to about 5%, except beside narrow peaks and in dips. Those at the Fermi level are averaged over about 0.1 eV, so beside a steep edge they take in its tail.", "The rest of the states lies in shells that aren't named, such as most elements' outer s, or in no orbital, as between the atoms. Most metals' empty p shells aren't projected on, so their neighbours' counts and shares take in part of that weight.", "The remaining notes are on the crystal's structure and ground state.", "r²SCAN can give a metal moments that are too large, or that the real one lacks, and can choose the wrong order.", "r²SCAN's large moments on Mn made several metals' volumes over 5% too large in our tests."], "caution": "The crystal's structure or ground state is in some doubt; see the notes after the results.", "values": {"filled_shells": {"Zr 4d": {"electrons_per_atom": 3.2, "centre_eV": -1.75, "lower_mark_eV": -4.0, "upper_mark_eV": -0.3}, "Mn 3d": {"electrons_per_atom": 5.7, "centre_eV": -2.7, "lower_mark_eV": -3.9, "upper_mark_eV": -0.9}}, "states_at_the_fermi_level_per_eV_per_atom": 0.8, "mean_states_per_eV_per_atom_in_ranges_from_the_fermi_level": {"−1.5 to 0 eV": 1.04, "−0.3 to 0 eV": 0.94, "0 to 0.3 eV": 0.65, "0 to 1.5 eV": 1.13}, "shares_at_the_fermi_level_percent": {"Mn 3d": 46, "Zr 4d": 34, "the rest": 20}, "states_at_the_fermi_level_per_eV_per_atom_of_its_element": {"Zr 4d": 0.81, "Mn 3d": 0.55}}, "structure": {"cell": {"a": 5.293, "c": 12.285}, "sites": [["Zr", "6c", 0, 0, 0.3745], ["Mn", "3a", 0, 0, 0], ["Mn", "9d", 0.5, 0, 0.5]], "relaxed_in": "r²SCAN", "starting_structure": "a calculated one from the Open Quantum Materials Database"}, "ground_state": {"method": "r²SCAN", "program": "our DFT code", "energy_above_hull_meV_per_atom": 34, "magnetic_order": "ferrimagnetic"}, "notes_on_the_results": {"notes": ["Within 1.5 eV of the Fermi level the density of states, per eV and atom and averaged over about 0.1 eV, is highest (1.75) at +0.95 eV. Within 1.5 eV of the Fermi level it is lowest (0.60) at +0.20 eV.", "The remaining notes are on the crystal's structure and ground state.", "The crystal's relaxation began in space group Fd-3m with 6 atoms in the primitive cell, and didn't keep that symmetry.", "The crystal lies 34 meV per atom above another structure of this formula, one from the Materials Project in space group P6_3/mmc."]}, "run_times": {"this_property": ["Our DFT code, r²SCAN single point with density of states (6 atoms, 8×8×8 k-mesh, 15×15×15 k-mesh for the density of states, spin-polarised): 23 s on 16 vCPUs (AMD EPYC)."]}}